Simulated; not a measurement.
{"formula": "C12H14N2O6P2Zn", "space_group": "P-1", "property": "band gap", "method": {"name": "HSE06, without phonons or spin–orbit coupling, but for the values that name the coupling", "program": "dft", "known_error": "In our tests on crystals other than halides to which it gave 4 to 6 eV, HSE06 missed 14 measured band gaps by 0.4 eV on average, nearly always too narrow, and 28 edges of absorption by as much, either way."}, "notes": ["Coordinates of k are in the reciprocal axes of the conventional cell."], "structure": {"cell": {"a": 5.486, "b": 10.639, "c": 12.299, "alpha": 97.1, "beta": 90.41, "gamma": 103.28}, "sites": [["N", "2i", 0.0223, 0.016, 0.328], ["N", "2i", 0.4047, 0.076, 0.202], ["H", "2i", -0.0185, 0.395, 0.9324], ["H", "2i", 0.0845, 0.7078, 0.2674], ["H", "2i", 0.0974, 0.9264, 0.9523], ["H", "2i", 0.1038, 0.5323, 0.761], ["H", "2i", 0.1594, 0.5962, 0.4298], ["H", "2i", 0.2399, 0.9199, 0.5775], ["H", "2i", 0.2536, 0.4642, 0.4761], ["H", "2i", 0.2302, 0.166, 0.9338], ["H", "2i", 0.2755, 0.3313, 0.6111], ["H", "2i", 0.3483, 0.7794, 0.8638], ["H", "2i", 0.3985, 0.7568, 0.1744], ["H", "2i", 0.3892, 0.4998, 0.8841], ["H", "2i", 0.4427, 0.1437, 0.5294], ["H", "2i", 0.4289, 0.6303, 0.9901], ["Zn", "2i", 0.1992, 0.2034, 0.2892], ["C", "2i", 0.0111, 0.7885, 0.3045], ["C", "2i", 0.1157, 0.9154, 0.2842], ["C", "2i", 0.1378, 0.5345, 0.4958], ["C", "2i", 0.1747, 0.0059, 0.6083], ["C", "2i", 0.1918, 0.2335, 0.6279], ["C", "2i", 0.2591, 0.9661, 0.907], ["C", "2i", 0.2869, 0.1291, 0.5836], ["C", "2i", 0.3325, 0.9494, 0.214], ["C", "2i", 0.3337, 0.0976, 0.8962], ["C", "2i", 0.3971, 0.8827, 0.8569], ["C", "2i", 0.4589, 0.8589, 0.1647], ["C", "2i", 0.4968, 0.4532, 0.0425], ["P", "2i", 0.187, 0.3921, 0.0877], ["P", "2i", 0.2565, 0.6387, 0.6203], ["O", "2i", 0.0201, 0.3306, 0.9793], ["O", "2i", 0.0893, 0.7317, 0.6462], ["O", "2i", 0.0926, 0.5062, 0.1452], ["O", "2i", 0.1857, 0.2808, 0.1516], ["O", "2i", 0.2494, 0.5452, 0.7114], ["O", "2i", 0.47, 0.299, 0.3948]], "relaxed_in": "r²SCAN+rVV10", "starting_structure": "a measured one from the Crystallography Open Database"}, "values": {"band_gap_eV": 4.03, "gap_type": "indirect, but nearly direct", "valence_top_at": "zone-boundary point k = (0, 0, 0.5)", "conduction_bottom_at": "Γ", "least_direct_gap_eV": 4.05, "least_direct_gap_at": "zone-boundary point k = (0, 0.5, 0)", "band_gap_with_spin_orbit_eV": 4.03}, "ground_state": {"method": "r²SCAN+rVV10", "program": "dft", "energy_above_hull_meV_per_atom": 140, "band_gap_eV": 3.13, "magnetic_order": "none"}, "notes_on_the_results": {"notes": ["At their nearest, the two edges' k-points lie 0.26 Å⁻¹ apart.", "Spin–orbit coupling doesn't change the gap in r²SCAN on this structure, and so is taken not to change HSE06's."]}, "run_times": {"this_property": ["HSE06 single point with band energies (74 atoms, 12 k-points, bands at 4 k-points): 42 s on 32 vCPUs (AMD EPYC).", "r²SCAN single point, 2 runs (74 atoms): 13 s (16 k-points) and 29 s (60 k-points) on 16 vCPUs (AMD EPYC).", "r²SCAN single point with band energies, 2 runs (74 atoms, 16 k-points): 13 s (bands at 14 k-points) and 38 s (bands at 81 k-points) on 16 vCPUs (AMD EPYC).", "r²SCAN+SOC single point with band energies (74 atoms, 16 k-points, with a search for the band edges over many further k-points): 44 s on 16 vCPUs (AMD EPYC).", "Together these used 59 vCPU-minutes.", "Of these, the runs added for a study of the band edges with spin–orbit coupling (methods run: r²SCAN, r²SCAN+SOC) used 37 vCPU-minutes.", "A calculation may also rest on runs that weren't added for it."]}}